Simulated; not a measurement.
{"formula": "Ca3(PO4)2", "space_group": "P2_1/c", "property": "spin–orbit splittings at the band edges", "method": {"name": "r²SCAN with spin–orbit coupling", "program": "dft", "known_error": "In our tests on 11 semiconductors with no atom heavier than tellurium, r²SCAN's split-off energies were typically 5% under the measured ones (in Carrier and Wei, arXiv:cond-mat/0403409), while its gaps are usually too narrow, and its spin splittings have had only one test against measurement (Sakano et al., arXiv:1205.3005)."}, "notes": ["The bands, and so the gap, were made self-consistent with spin–orbit coupling, with no atom moved.", "The crystal has an inversion, which with time reversal keeps every level twofold, so no band's spins are split.", "Coordinates of k are in the reciprocal axes of the conventional cell.", "The remaining notes are on the crystal's structure and ground state.", "The gap in r²SCAN is typically 20 to 30% too narrow, by our tests."], "caution": "The crystal's structure or ground state is in some doubt; see the notes after the results.", "structure": {"cell": {"a": 5.448, "b": 9.388, "c": 9.573, "beta": 123.76}, "sites": [["Ca", "2a", 0, 0, 0], ["Ca", "4e", 0.0655, 0.1449, 0.6356], ["P", "4e", 0.3161, 0.6928, 0.2926], ["O", "4e", 0.1614, 0.5909, 0.1404], ["O", "4e", 0.2012, 0.6531, 0.7373], ["O", "4e", 0.2378, 0.649, 0.4188], ["O", "4e", 0.35, 0.1848, 0.1273]], "relaxed_in": "r²SCAN", "starting_structure": "a guess, made by putting other elements into another crystal's structure, and relaxing or resizing it with learned potentials"}, "values": {"r²SCAN_gap_without_the_coupling_eV": 5.24, "r²SCAN_gap_with_the_coupling_eV": 5.24, "valence_top_at": "near k = (0.04, 0, 0.13)", "conduction_bottom_at": "Γ", "valence_spin_splitting_meV": 0, "valence_spin_splitting_coefficient_α_eV_Å": 0, "conduction_spin_splitting_meV": 0, "conduction_spin_splitting_coefficient_α_eV_Å": 0}, "ground_state": {"method": "r²SCAN", "program": "dft", "energy_above_hull_meV_per_atom": 56, "magnetic_order": "none"}, "notes_on_the_results": {"notes": ["Without the coupling, neither edge is a threefold level that lies clear of the other bands, so no split-off energy is given.", "The remaining notes are on the crystal's structure and ground state.", "The crystal lies 56 meV per atom above another structure of this formula, one from the Materials Project in space group R3.", "Another structure of this formula, a measured one (COD 9005865) in space group R-3m, lies 41 meV per atom below the crystal."]}, "run_times": {"this_property": ["r²SCAN+SOC single point with band energies (26 atoms, 24 k-points, with a search for the band edges over many further k-points): 24 s on 16 vCPUs (AMD EPYC)."]}}